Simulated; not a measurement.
{"formula": "Rb2AgBr3", "space_group": "Pnma", "property": "relaxed structure and formation energy", "method": {"name": "r²SCAN+rVV10", "program": "dft", "known_error": "On compounds with a large volume per atom in our tests, it missed measured formation enthalpies by 0.06 eV per atom and volumes by 1.7% on average. Its competing phases and elements may have used any of our builds. Put on one zero, their energies agreed within 0.13 meV per atom in nine of ten, but about one magnetic run in fifty ended in another state."}, "notes": ["A learned potential took the relaxation's first steps, and DFT finished it. No distortion of lower symmetry was looked for, except any that an order of spins or orbitals brings, so the crystal may be unstable against one.", "The hull is built from a list of measured and predicted phases of these elements, in the same method. Most of those were relaxed by a learned potential and then loosely by DFT, which in a few left the potential's cell as it was.", "In our tests the cohesive energies of 22 transition metals missed by 0.4 eV per atom on average, and a compound carries its elements' errors in proportion.", "A label such as Rb1 counts that element's sites, in the structure's order.", "The formation energy is relative to bcc Rb, fcc Ag and solid Br₂.", "Our list of phases has no other structure of this formula, so none was compared.", "r²SCAN+rVV10 puts Cu's and Ag's filled d levels too high, so such a compound's gap is typically 1 to 2 eV too narrow, and can close."], "structure": {"cell": {"a": 9.474, "b": 4.627, "c": 18.512}, "sites": [["Rb", "4c", 0.073, 0.25, 0.2116], ["Rb", "4c", 0.248, 0.25, 0.9591], ["Ag", "4c", 0.1281, 0.25, 0.6348], ["Br", "4c", 0.0036, 0.25, 0.4009], ["Br", "4c", 0.1936, 0.25, 0.7767], ["Br", "4c", 0.3846, 0.25, 0.5722]], "relaxed_in": "r²SCAN+rVV10", "before_relaxation": {"source": "a calculated one from the Materials Project", "space_group": "Pnma", "cell": {"a": 9.649, "b": 4.677, "c": 18.757}, "sites": [["Rb", "4c", 0.0791, 0.25, 0.2129], ["Rb", "4c", 0.2471, 0.25, 0.9579], ["Ag", "4c", 0.1281, 0.25, 0.6341], ["Br", "4c", 0.0021, 0.25, 0.4006], ["Br", "4c", 0.1854, 0.25, 0.7757], ["Br", "4c", 0.3804, 0.25, 0.5722]]}}, "values": {"formation_energy_eV_per_atom": -1.481, "energy_above_hull_meV_per_atom": 0, "cohesive_energy_eV_per_atom": 3.03, "band_gap_eV": 3.18, "gap_is_direct": false, "least_direct_gap_eV": 3.19, "density_g_per_cm3": 4.24, "volume_Å3_per_atom": 33.81, "magnetic_order": "none", "dimensions_of_bonding": 3, "is_polar": false, "nearest_neighbours_Å": {"Ag–Br": 2.69, "Rb–Br": 3.36}, "neighbours": {"Rb1": "7 Br at 3.42 to 3.56 Å", "Rb2": "7 Br at 3.36 to 3.55 Å", "Ag": "4 Br (1 at 2.69, 1 at 2.70 and 2 at 2.71 Å) [AgBr₄ tetrahedron, angles 102 to 117°]", "Br1": "2 Ag at 2.71 Å (117° apart) and 4 Rb (2 at 3.47, 1 at 3.55 and 1 at 3.56 Å)", "Br2": "1 Ag at 2.70 Å and 5 Rb (3 at 3.42 and 2 at 3.43 Å)", "Br3": "1 Ag at 2.69 Å and 5 Rb (2 at 3.36 and 3 at 3.49 Å)"}, "shortest_distances_of_other_pairs_Å": {"Rb–Ag": 3.92}, "lowest_mixture_of_other_formulas": [{"formula": "Rb2Ag3Br5", "space_group": "C2/m", "share_of_atoms": 0.556, "formation_energy_eV_per_atom": -1.058, "structure_is_from": "Alexandria"}, {"formula": "RbBr", "space_group": "Pm-3m", "share_of_atoms": 0.444, "formation_energy_eV_per_atom": -1.985, "structure_is_from": "the Materials Project"}], "energy_above_that_mixture_meV_per_atom": -11}, "notes_on_the_results": {"notes": ["Through its 4 Br, Ag shares corners with 2 Ag (Ag–Br–Ag 117°). That count leaves out Rb.", "The RbBr in the mixture lies 3 meV per atom below its usual form, which is in space group Fm-3m (COD 9009737).", "No moments survive from a start with parallel spins.", "The band gap is indirect, from a point near k = (0.37, 0, 0) to Γ. At their nearest, the two edges' k-points lie 0.24 Å⁻¹ apart. The least direct gap lies at Γ. Here k is in the reciprocal axes of the conventional cell."]}, "run_times": {"relaxation_and_ground_state": ["r²SCAN+rVV10 single point, 2 runs (24 atoms): 11 s (12 k-points, spin-polarised) and 15 s (60 k-points) on 16 vCPUs (AMD EPYC).", "r²SCAN+rVV10 relaxation (24 atoms, 12 k-points, 6 steps): 16 s on 16 vCPUs (AMD EPYC).", "r²SCAN+rVV10 single point with band energies, 3 runs (24 atoms, 12 k-points): from 10 s (bands at 8 k-points) to 18 s (bands at 33 k-points) on 16 vCPUs (AMD EPYC), summing to 39 s.", "Together these used 22 vCPU-minutes."]}}